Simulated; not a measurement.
{"formula": "La2HgO2S2", "space_group": "P4_2/nmc", "property": "relaxed structure and formation energy", "method": {"name": "r²SCAN", "program": "dft", "known_error": "On compounds other than oxides and halides in our tests, it missed measured formation enthalpies by 0.06 eV per atom and volumes by 1.6% on average. Its competing phases and elements may have used any of our builds. Put on one zero, their energies agreed within 0.13 meV per atom in nine of ten, but about one magnetic run in fifty ended in another state."}, "notes": ["A learned potential took the relaxation's first steps, and DFT finished it. No distortion of lower symmetry was looked for, except any that an order of spins or orbitals brings, so the crystal may be unstable against one.", "The values with spin–orbit coupling rest on a further run, with no atom moved. All the others leave it out.", "The hull is built from a list of measured and predicted phases of these elements, in the same method. Most of those were relaxed by a learned potential and then loosely by DFT, which in a few left the potential's cell as it was.", "Our list of phases has no other structure of this formula, so none was compared.", "The gap in r²SCAN is typically 20 to 30% too narrow, by our tests."], "values": {"formation_energy_eV_per_atom": -2.518, "energy_above_hull_meV_per_atom": 22, "cohesive_energy_eV_per_atom": 5.36, "band_gap_eV": 2.03, "gap_is_direct": true, "least_direct_gap_eV": 2.03, "density_g_per_cm3": 6.56, "volume_Å3_per_atom": 20.77, "magnetic_order": "none", "formation_energy_with_spin_orbit_eV_per_atom": -2.524, "band_gap_with_spin_orbit_eV": 2.01, "least_direct_gap_with_spin_orbit_eV": 2.01, "dimensions_of_bonding": 3, "is_polar": false, "nearest_neighbours_Å": {"La–O": 2.36, "Hg–S": 2.6}, "neighbours": {"La": "4 O (2 at 2.36 and 2 at 2.38 Å) and 4 S at 3.26 Å", "Hg": "4 S at 2.60 Å [HgS₄ tetrahedron, angles 102 to 114°]", "O": "4 La (2 at 2.36 and 2 at 2.38 Å)", "S": "2 Hg at 2.60 Å (102° apart) and 4 La at 3.26 Å"}, "shortest_distances_of_other_pairs_Å": {"La–La": 3.79, "La–Hg": 3.81}, "lowest_mixture_of_other_formulas": [{"formula": "La2O2S", "space_group": "P-3m1", "share_of_atoms": 0.714, "formation_energy_eV_per_atom": -3.46, "structure_is_from": "the Materials Project"}, {"formula": "HgS", "space_group": "P3_221", "share_of_atoms": 0.286, "formation_energy_eV_per_atom": -0.24, "structure_is_from": "the Materials Project"}], "energy_above_that_mixture_meV_per_atom": 22}, "structure": {"origin_choice": 2, "cell": {"a": 4.024, "c": 17.957}, "sites": [["La", "4d", 0.25, 0.25, 0.0696], ["Hg", "2a", 0.75, 0.25, 0.75], ["O", "4c", 0.75, 0.25, 0.5015], ["S", "4d", 0.25, 0.25, 0.3413]], "relaxed_in": "r²SCAN", "before_relaxation": {"source": "a calculated one, made by putting other elements into a structure from the Materials Project or the Crystallography Open Database and relaxing it with the learned potential PET-OMat", "space_group": "P4_2/nmc", "origin_choice": 2, "cell": {"a": 4.029, "c": 18.191}, "sites": [["La", "4d", 0.25, 0.25, 0.069], ["Hg", "2a", 0.75, 0.25, 0.75], ["O", "4c", 0.75, 0.25, 0.5012], ["S", "4d", 0.25, 0.25, 0.3425]]}}, "notes_on_the_results": {"notes": ["Through its 4 O and 4 S, La shares faces with 4 La, edges with 4 La and 2 Hg, and corners with 4 La and 4 Hg. Through its 4 S, Hg shares edges with 4 La, and corners with 8 La and 4 Hg (Hg–S–Hg 102°).", "The formation energy is relative to double hcp La, solid Hg, O₂ molecules and orthorhombic S₈.", "No moments survive from a start with parallel spins.", "The band gap is direct, at Γ."]}, "run_times": {"relaxation_and_ground_state": ["r²SCAN single point, 3 runs (14 atoms): from 10 s (32 k-points) to 23 s (243 k-points) on 4 vCPUs (Intel Xeon), summing to 50 s.", "r²SCAN relaxation (14 atoms, 32 k-points, 5 steps): 16 s on 4 vCPUs (Intel Xeon).", "r²SCAN single point with band energies, 2 runs (14 atoms, 32 k-points): 10 s (bands at 3 k-points) and 20 s (bands at 39 k-points) on 4 vCPUs (Intel Xeon).", "r²SCAN+SOC single point with band energies (14 atoms, 32 k-points, bands at 11 k-points): 26 s on 16 vCPUs (Intel Xeon).", "Together these used 13 vCPU-minutes."]}}